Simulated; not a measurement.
{"formula": "Bi12TiO20", "space_group": "I23", "property": "the gap in a hybrid whose share of exact exchange follows the crystal's screening", "method": {"name": "a dielectric-dependent hybrid, starting from the crystal as relaxed in r²SCAN", "program": "dft", "run_in": "DD-r²SCANH with spin–orbit coupling", "in_general": "DD-r²SCANH is r²SCAN with a share 1/ε∞ of exact exchange at every range. Elements beyond Ni bring spin–orbit coupling, except beside some lanthanides. Zero-point motion, narrowing wide gaps by up to 1 eV, is omitted. Allowing for both, over 39 solids (Riemelmoser et al., 2026, Nat. Commun. 17, 8323) its mean error was 0.1 eV for gaps under 4.5 eV and 0.4 above. HSE06 rivals it only below 2 eV. The DFT code gives the permittivity and the levels, and our own scripts find the band edges among them.", "caveats": ["This hybrid has no fitted number, but its authors chose r²SCAN as its base by agreement with measured band gaps, and this crystal may have been among those compared."]}, "notes": ["The DFT code calculated the crystal as relaxed in r²SCAN, with no atom moved, in the dielectric-dependent hybrid DD-r²SCANH, which here is r²SCAN with 17.5% exact exchange at every range.", "That share is the inverse of the electronic permittivity, which by perturbation theory in r²SCAN is 5.71."], "structure": {"cell": {"a": 10.217}, "sites": [["Bi", "24f", 0.0159, 0.1769, 0.3189], ["Ti", "2a", 0, 0, 0], ["O", "8c", 0.1932, 0.1932, 0.1932], ["O", "8c", 0.3967, 0.3967, 0.3967], ["O", "24f", 0.0125, 0.3667, 0.7478]], "relaxed_in": "r²SCAN", "starting_structure": "a calculated one from the Materials Project"}, "values": {"band_gap_by_DD-r²SCANH_in_eV": 3.7, "excess_of_the_least_direct_gap_over_the_band_gap_by_DD-r²SCANH_in_eV": 0.3, "electronic_permittivity_by_r²SCAN": 5.71}, "notes_on_the_results": {"notes": ["Band gap in DD-r²SCANH, with spin–orbit coupling: 3.70 eV, indirect, from Γ to a point near k = (0.73, 0, 0). The least direct gap is 3.99 eV, at a point near k = (0.02, 0.01, 0.01). Without the coupling the band gap is 4.01 eV. The change that the coupling makes was found on a coarser k-mesh. Here k is in the reciprocal axes of the conventional cell."]}, "run_times": {"this_calculation": ["r²SCAN DFPT permittivity and Born charges with their ground state (33 atoms, 3×3×3 k-mesh, 4×4×4 k-mesh for the field's response in a reduced basis): 75 s on one H100 GPU.", "r²SCAN-based global hybrid single point with band energies, 2 runs (33 atoms): 3.0 min (2×2×2 k-mesh, bands at 2 k-points) and 3.5 min (3×3×3 k-mesh, bands at 4 k-points) on 16 vCPUs (Intel Xeon).", "r²SCAN+SOC single point with band energies (33 atoms, 3×3×3 k-mesh, with a search for the band edges over many further k-points): 32 s on one H100 GPU.", "r²SCAN-based global hybrid+SOC single point with band energies (33 atoms, 2×2×2 k-mesh, bands at 3 k-points): 7.9 min on 32 vCPUs (Intel Xeon).", "Together these used 6.0 vCPU-hours and 1.8 min of an H100."]}}